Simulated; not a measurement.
{"formula": "NiFe5(PO4)6", "space_group": "P1", "property": "Bader charges", "method": {"name": "r²SCAN+U (U = 2.4 eV on Ni and 2.5 eV on Fe), with Bader's analysis of the density", "program": "our DFT code", "known_error": "In our tests on over 100 crystals, our DFT code's and VASP's mean charges of an element differed by 0.01 e in the median, and by about 0.3 e at most, in perchlorates, where our DFT code's match a calculation with all the electrons."}, "notes": ["Sites are numbered by element in the order of the structure's list, and are given only where an element's atoms differ by 0.05 e or more.", "A Bader charge is not an oxidation state: in a salt it's usually smaller, and in an alloy it also counts how the atoms share the space.", "Our own script averages the atoms' charges, and gives any maximum of the density on a bond between two like atoms of a non-metal or metalloid to those atoms.", "The remaining notes are on the crystal's structure and ground state.", "A non-collinear magnetic order, of which none was calculated, may be lower.", "In our tests on oxides, the gap in r²SCAN with a U missed measured ones by 0.5 eV on average, and was about as often too wide as too narrow.", "r²SCAN+U can choose the wrong magnetic order, or give one to a crystal that really has none.", "With a U, an order of the d orbitals can distort a crystal far more than it really does."], "caution": "The crystal's structure or ground state is in some doubt; see the notes after the results.", "structure": {"cell": {"a": 8.306, "b": 8.315, "c": 8.346, "alpha": 61.71, "beta": 62.09, "gamma": 62.06}, "sites": [["Ni", "1a", 0, 0, 0], ["Fe", "1a", 0.2096, 0.2013, 0.217], ["Fe", "1a", 0.3586, 0.3512, 0.3573], ["Fe", "1a", 0.5028, 0.4999, 0.505], ["Fe", "1a", 0.7107, 0.7057, 0.7131], ["Fe", "1a", 0.8544, 0.8556, 0.8615], ["P", "1a", 0.1051, 0.3991, 0.8108], ["P", "1a", 0.3051, 0.897, 0.6111], ["P", "1a", 0.4038, 0.8062, 0.1086], ["P", "1a", 0.606, 0.3046, 0.9103], ["P", "1a", 0.8078, 0.1017, 0.4058], ["P", "1a", 0.906, 0.6037, 0.3116], ["O", "1a", 0.0271, 0.2478, 0.8428], ["O", "1a", 0.1021, 0.9155, 0.763], ["O", "1a", 0.1074, 0.4466, 0.2993], ["O", "1a", 0.1793, 0.3435, 0.9696], ["O", "1a", 0.2487, 0.8561, 0.0325], ["O", "1a", 0.2622, 0.4074, 0.6114], ["O", "1a", 0.2977, 0.1001, 0.4561], ["O", "1a", 0.3417, 0.7454, 0.5358], ["O", "1a", 0.369, 0.9575, 0.1836], ["O", "1a", 0.4148, 0.602, 0.2646], ["O", "1a", 0.4502, 0.2931, 0.1111], ["O", "1a", 0.4629, 0.8442, 0.6868], ["O", "1a", 0.5276, 0.3591, 0.7544], ["O", "1a", 0.6041, 0.2584, 0.4229], ["O", "1a", 0.6088, 0.788, 0.9562], ["O", "1a", 0.689, 0.4531, 0.8702], ["O", "1a", 0.7485, 0.5305, 0.3563], ["O", "1a", 0.7558, 0.1009, 0.9226], ["O", "1a", 0.792, 0.9474, 0.6108], ["O", "1a", 0.8486, 0.0336, 0.2495], ["O", "1a", 0.8643, 0.6766, 0.4667], ["O", "1a", 0.9204, 0.7574, 0.109], ["O", "1a", 0.9545, 0.602, 0.7978], ["O", "1a", 0.9623, 0.1756, 0.3678]], "relaxed_in": "r²SCAN+U (U = 2.4 eV on Ni and 2.5 eV on Fe)", "starting_structure": "a calculated one from the Materials Project"}, "values": {"mean_charges_e": {"Ni": 1.63, "Fe": 2.05, "P": 3.9, "O": -1.47}, "charges_of_unlike_sites_e": {"O1": -1.31, "O2": -1.47, "O3": -1.48, "O4": -1.49, "O5": -1.46, "O6": -1.46, "O7": -1.48, "O8": -1.49, "O9": -1.48, "O10": -1.47, "O11": -1.48, "O12": -1.49, "O13": -1.49, "O14": -1.47, "O15": -1.48, "O16": -1.46, "O17": -1.48, "O18": -1.46, "O19": -1.48, "O20": -1.48, "O21": -1.48, "O22": -1.46, "O23": -1.49, "O24": -1.48}, "mean_basin_volumes_Å3": {"Ni": 8.0, "Fe": 7.9, "P": 2.8, "O": 14.9}}, "ground_state": {"method": "r²SCAN+U", "program": "our DFT code", "energy_above_hull_meV_per_atom": 71, "magnetic_order": "antiferromagnetic", "kind_of_order_is_decided_in_this_method": false}, "notes_on_the_results": {"notes": ["The remaining notes are on the crystal's structure and ground state.", "The crystal's relaxation began in space group R3 with 36 atoms in the primitive cell, and didn't keep that symmetry.", "The magnetic order is undecided, since the runs disagree on how the lowest states rank.", "Against the structure on which the magnetic orders were first compared, the lowest one's relaxation shifts atoms by up to 0.13 Å."]}, "run_times": {"this_property": ["Our DFT code, r²SCAN+U single point with Bader charges (72 atoms, 60 k-points, spin-polarised): 8.5 min on 16 vCPUs (AMD EPYC)."]}}